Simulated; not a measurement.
{"formula": "CsH", "space_group": "Cmcm", "property": "band gap under pressure", "method": {"name": "r²SCAN+rVV10, from cells of slightly less and more volume with the shape and atoms relaxed, at 0 K", "program": "dft", "known_error": "In our tests of r²SCAN on nine mostly stiff crystals without moments, the gap's dE/d ln V was on average 1.0 eV from the measured one and its dE/dP 7 meV per GPa, though a soft crystal's error per GPa can be many times that."}, "notes": ["The remaining notes are on the crystal's structure and ground state.", "The gap in r²SCAN+rVV10 is typically 20 to 30% too narrow, by our tests."], "caution": "Some of these results are doubtful; see the notes after them.", "structure": {"cell": {"a": 3.911, "b": 11.507, "c": 5.014}, "sites": [["Cs", "4c", 0, 0.1208, 0.25], ["H", "4c", 0, 0.3891, 0.25]], "relaxed_in": "r²SCAN+rVV10", "starting_structure": "a calculated one from the Materials Cloud three-dimensional crystals database, as copied in the data set Massive Atomic Diversity"}, "values": {"gap_slope_with_pressure_meV_per_GPa": -84.7, "gap_slope_with_log_volume_eV": 1.0, "least_direct_gap_slope_with_log_volume_eV": -0.46, "hydrostatic_bulk_modulus_GPa": 11.9}, "measured": ["Measured on CsH (Fm-3m): bulk modulus 8 GPa (powder, high-pressure X-ray diffraction).", "Measured on CsH (NaCl structure, Fm-3m): bulk modulus 8 GPa.", "Measured on CsH (6-coordinated): bulk modulus 8 GPa."], "ground_state": {"method": "r²SCAN+rVV10", "program": "dft", "energy_above_hull_meV_per_atom": 16, "band_gap_eV": 2.86, "magnetic_order": "none"}, "notes_on_the_results": {"notes": ["With 2% less and more volume (steps of 0.02 in ln V), and the shape and atoms relaxed, the pressure changes by +0.24 and −0.23 GPa, which is a bulk modulus of 11.9 GPa. Each 1% of volume changes a by 0.37%, b by 0.40% and c by 0.23%.", "The r²SCAN+rVV10 gap changes by −21 meV when squeezed and by +19 meV when stretched, so dE/d ln V is 1.00 eV and dE/dP is −84.7 meV per GPa.", "The least direct gap changes by +8 meV when squeezed and by −10 meV when stretched, so its dE/d ln V is −0.46 eV and its dE/dP is 39.0 meV per GPa.", "In this method a strain lowers the structure's energy, so it is mechanically unstable, and these results are for it with its symmetry kept.", "A slope of under 1 eV in the volume is within the method's error, so even its sign is unsure.", "The remaining notes are on the crystal's structure and ground state.", "The crystal lies 16 meV per atom above another structure of this formula, one from the Materials Project in space group Pm-3m.", "Another structure of this formula, a measured one (COD 9008622) in space group Fm-3m, lies 9 meV per atom below the crystal."]}, "run_times": {"this_property": ["r²SCAN+rVV10 relaxation in a fixed cell, 8 runs (4 atoms, 320 k-points): from 7 s (1 step) to 13 s (3 steps) on 4 vCPUs (AMD EPYC), summing to 81 s.", "r²SCAN+rVV10 single point with band energies, 3 runs (4 atoms, 72 k-points): from 3 s (bands at 51 k-points) to 7 s (bands at 66 k-points) on 4 vCPUs (AMD EPYC), summing to 16 s.", "Together these used 6.5 vCPU-minutes."]}}